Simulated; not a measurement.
{"step": "H2O* → OH* + H*", "covered_by": "PhEt*, 2 in the cell, or 1.3 a nm²", "abbreviations": {"PhEt": "ethylbenzene, C8H10"}, "face": "Ru(0001)", "about": "Part of a network of reactions for the thermal atomic layer deposition of Ru on itself. The slab was cut from the crystal at rev-vdW-DF2's lattice (a = 2.711, c = 4.276 Å), and is 6.4 Å thick, with its lowest 50% of atoms held. In rev-vdW-DF2's tests of this slab with Cl, CO and an adatom, a finer k-mesh than the energies' moved an energy of adsorption by up to 0.01 eV (0.5%), a wider cell (where the site was the same) by 0.01 eV (0.6%), and more held layers by 0.07 eV (3.3%), where the percentages are of those energies' mean size.", "method": "Plane-wave PAW DFT in our DFT code. rev-vdW-DF2 made the structures and vibrations, from starts that learned potentials proposed, and r²SCAN+rVV10, optB88-vdW and RPBE are single points on those structures. optB88-vdW is close kin to rev-vdW-DF2, so their agreement shows little. RPBE has no dispersion, so it binds large fragments too weakly, to the slab and to each other. A star marks what is adsorbed. Energies are electronic, with no zero-point energy unless they say so. PET-MAD ran with D3 dispersion. The slab is Ru100, with its lowest 50 atoms held, in a cell of 1.59 nm² by 25 Å, with a dipole correction. Its k-mesh is 2×2 shifted for structures and 3×3 shifted for energies, which are extrapolated from a Gaussian smearing of 0.2 eV. Each energy had a search for lower electronic states. rev-vdW-DF2's also tested for a magnet, and the other methods have spin only where it found one. In a bond or a structure the slab's atoms are marked (s) and the layer's (l), and z is from the slab's highest atom under the layer alone. Atoms count as bonded within 1.22 times the sum of their covalent radii plus 0.1 Å, and hollows of different stacking aren't told apart. Wavenumbers are with the slab held still, so by the reduced mass the stretch of a bond to one of its atoms is too low, by up to about half where that atom is much the lighter. The layer is held still too, so the stretch of a heavy atom's bond to one of its light atoms can be several times too low. The layer's copies are spectators, and whatever the equation names is added to them. Every structure has that same count, which stay whole on the slab but are arranged anew, and its energy is taken against the layer alone, as its own search arranged it, which needn't be the lowest way. What is added can squeeze the spectators into the rest of a small cell, which can cost more than on a wide face at this coverage. Only a metal atom that is added, bare or in a complex, may bond to spectators, and not if one of its ligands is their like. Any other bond to one counts as another species, and so as another step. Whether such a layer would form, or last at a process's temperature, isn't tested here. Each reactant and product is at its lowest found, in a cell of its own with the whole layer.", "the_layer_alone_in_rev-vdW-DF2": {"copies_by_their_bonds": {"C to 1 Ru (×5)": 2}}, "search": "The learned potential PET-MAD began 18 scans and 40 guesses with the bonds half made, tried tops in 64 further arrangements of the spectators, and refined the lowest. DFT tried 3 of its lowest paths, and a lower one may exist. Moves between sites, of the spectators too, are taken to be faster than the step.", "known_errors": ["Against 15 barriers of small molecules on Ru, Rh, Ir and NiAl, derived from measurements (three are those of functionals that match molecular beams, one of them RPBE), the mean absolute error was 0.41 eV (46% of the mean size) in rev-vdW-DF2, 0.50 (55%) in r²SCAN+rVV10, 0.35 (39%) in optB88-vdW and 0.16 (18%) in RPBE. On average rev-vdW-DF2 put the 7 from the gas 0.56 eV (77%) too low, the 5 splittings on the surface 0.29 eV (31%) too low and the 3 recombinations 0.28 eV (22%) too high. In rev-vdW-DF2, 29 differences between them of over 0.2 eV (0.87 on average) were 58% off, and 86% had the right sign. So rev-vdW-DF2 missed our pass mark (0.2 eV and 25%, with differences under 50% off and 85% right in sign). RPBE met it. Trends between faces are barely tested. No measured case had a halogen, a precursor or a large ligand, or was on Mo or a silicide.", "That check is of clean faces. Among spectators only two values were checked, water's binding among O on Ru and CO's barrier to burning among O on Rh (with 0.44 of a layer, against the measured 0.5), and the mean absolute error was 0.18 eV (20% of the mean size) in rev-vdW-DF2, 0.33 (37%) in r²SCAN+rVV10, 0.18 (21%) in optB88-vdW and 0.27 (30%) in RPBE. These are too few for a pass.", "A lower arrangement may exist. A fragment that is no step's reactant has seldom had such a start.", "Of 161 random states and tops on covered faces, a search twice as long from another seed found one lower by over 0.1 eV for 29 (18%), by 1.12 eV at most, and only a higher one for 25. It found one for 1 of the 2 that had none.", "In 14 random cases with no spin in the narrower cells, VASP's r²SCAN+rVV10 gave the saddles' heights over their two ends within 0.008 eV of this program's on average (1.0% of their mean size), and 0.04 eV at worst."], "outcome": "The top is a saddle that was converged on DFT's forces, with a negative curvature along its mode. DFT relaxations from its two sides gave the structures before and after it. Those could stop at 0.05 eV/Å, so either may be a shelf and no true minimum.", "top_above_the_reactants_eV": {"covered": {"rev-vdW-DF2": 0.58, "r²SCAN+rVV10": 0.62, "optB88-vdW": 0.62, "RPBE": 0.68, "range": "0.10 eV, 16% of their mean size (0.04 eV without RPBE)"}, "clean": {"rev-vdW-DF2": 0.81, "r²SCAN+rVV10": 0.87, "optB88-vdW": 0.84, "RPBE": 0.89}}, "top_above_the_free_molecule_eV": {"covered": {"rev-vdW-DF2": 0.04, "r²SCAN+rVV10": -0.04, "optB88-vdW": 0.07, "RPBE": 0.63, "range": "0.67 eV, 344% of their mean size (0.11 eV without RPBE)", "signs": "differ"}, "clean": {"rev-vdW-DF2": 0.2, "r²SCAN+rVV10": 0.12, "optB88-vdW": 0.23, "RPBE": 0.72}}, "top_above_the_products_eV": {"covered": {"rev-vdW-DF2": 1.07, "r²SCAN+rVV10": 1.19, "optB88-vdW": 1.09, "RPBE": 0.99, "range": "0.20 eV, 18% of their mean size (0.12 eV without RPBE)"}, "clean": {"rev-vdW-DF2": 1.34, "r²SCAN+rVV10": 1.49, "optB88-vdW": 1.33, "RPBE": 1.17}}, "reaction_energy_eV": {"covered": {"rev-vdW-DF2": -0.49, "r²SCAN+rVV10": -0.57, "optB88-vdW": -0.47, "RPBE": -0.31, "range": "0.26 eV, 57% of their mean size (0.10 eV without RPBE)", "signs": "agree"}, "clean": {"rev-vdW-DF2": -0.53, "r²SCAN+rVV10": -0.62, "optB88-vdW": -0.49, "RPBE": -0.28}}, "rise_of_the_top_from_the_clean_face_eV": {"rev-vdW-DF2": -0.15, "r²SCAN+rVV10": -0.16, "optB88-vdW": -0.16, "RPBE": -0.09, "range": "0.07 eV, 50% of their mean size (0.01 eV without RPBE)", "signs": "agree"}, "rates": {"about": "By transition-state theory, at kT/h over the highest in free energy of the top and the two sides, with no tunnelling, diffusion or count of equivalent paths. Where two fragments meet, a constant is per site, and is to be multiplied by both coverages. The adsorbate's atoms vibrate harmonically on a rigid slab, with imaginary modes and those under 50 cm⁻¹ raised to that, which understates the entropy of what is loosely bound. They leave out the layer's own vibrations and the entropy of its arrangements.", "°C": [200, 300, 400], "forward": {"rev-vdW-DF2_zero_point_change_to_the_top_eV": -0.2, "rev-vdW-DF2_prefactor_over_the_top_at_300_°C_per_s": "3.0e+12", "log10_rate_constant_per_s": {"rev-vdW-DF2": [8.3, 9.1, 9.6], "r²SCAN+rVV10": [7.9, 8.8, 9.4], "optB88-vdW": [8.0, 8.8, 9.4], "RPBE": [7.3, 8.3, 8.9], "range": [1.0, 0.8, 0.7], "range_without_RPBE": [0.4, 0.3, 0.2]}}, "backward": {"rev-vdW-DF2_zero_point_change_to_the_top_eV": -0.08, "rev-vdW-DF2_prefactor_over_the_top_at_300_°C_per_s": "2.0e+13", "log10_rate_constant_per_s": {"rev-vdW-DF2": [2.7, 4.6, 6.0], "r²SCAN+rVV10": [1.4, 3.6, 5.1], "optB88-vdW": [2.5, 4.4, 5.8], "RPBE": [3.5, 5.3, 6.6], "range": [2.1, 1.7, 1.5], "range_without_RPBE": [1.3, 1.0, 0.9]}}, "from_the_gas": {"about": "Of an ideal gas that is trapped at every collision, and then either leaves or takes this step, on 15 sites a nm². It assumes a free way to where the path begins, which may be a ready hole in the layer, so the real chance may be orders of magnitude lower.", "collisions_per_site_and_s_at_10_Pa": [19000.0, 17000.0, 16000.0], "log10_chance_per_collision_if_the_way_in_is_free": {"rev-vdW-DF2": [-1.9, -2.0, -2.0], "r²SCAN+rVV10": [-1.0, -1.3, -1.4], "optB88-vdW": [-2.2, -2.2, -2.2], "RPBE": [-8.1, -7.1, -6.4], "range": [7.1, 5.8, 5.0], "range_without_RPBE": [1.2, 0.9, 0.8]}}}, "in_rev-vdW-DF2": {"apart": {"H2O*": "O to 1 Ru", "H*": "H to 3 Ru", "OH*": "O to 2 Ru"}, "along_the_path": {"before": {"eV_against_the_top_on_the_structures_mesh": -0.59, "parting_O1–H3_Å": 0.99, "bonded": "O to 1 Ru"}, "top": {"eV_against_the_top_on_the_structures_mesh": 0.0, "parting_O1–H3_Å": 1.42, "bonded": "O to 1 Ru; H to 1 Ru"}, "after": {"eV_against_the_top_on_the_structures_mesh": -0.81, "parting_O1–H3_Å": 3.17, "bonded": "O to 1 Ru; H to 3 Ru"}}, "at_the_top": {"bonds_to_the_slab_Å": {"O1–Ru(s)": [2.17], "H3–Ru(s)": [2.01]}, "own_bonds_Å": {"O1–H2": 0.98}, "bader_charge_e": -0.4, "bader_charges_e": {"O1": -1.03, "H2": 0.52, "H3": 0.1}, "work_function_eV": {"the_layer_alone": 3.92, "with_it": 3.96}, "wavenumbers_cm-1": "1147i 131 164 348 393 657 787 860 3570", "to_the_nearest_spectators_Å": ["H3–H(l) 2.41", "O1–H(l) 2.53"], "structure_Å": "O1 0.00 0.00 2.06; H2 -0.52 0.77 2.38; H3 0.98 0.64 1.26; Ru(s) -0.43 -0.19 -0.05; Ru(s) 0.96 2.16 -0.06; H(l) 2.82 -0.48 2.35; H(l) -1.90 -1.62 2.48"}}, "notes": ["Some of the clean face's values are from a cell of another width."], "doubts": ["The barrier to getting through the layer from the gas has no estimate here, and may be what limits this step."], "run_times": ["a search for a fragment's layers with the learned potential PET-MAD (208 atoms): 3,954 s on 16 vCPUs (AMD EPYC).", "anneals by molecular dynamics, and relaxations with a learned potential, and not DFT (136 atoms): 114 s on one shared H100.", "relaxations with a learned potential, and not DFT (136 atoms): 2 s on one shared H100.", "rev-vdW-DF2 relaxation of a slab in our DFT code, 4 runs (136 atoms): 252 to 344 s each on 16 vCPUs (AMD EPYC).", "rev-vdW-DF2 single point on a slab in our DFT code, with a search for lower electronic states, 3 runs (136 to 139 atoms): 80 to 1,062 s each on 16 vCPUs (AMD EPYC).", "a search for a fragment's poses with the learned potential PET-MAD (103 atoms): 114 s on 16 vCPUs (AMD EPYC).", "a search for a step's saddles with the learned potential PET-MAD, 2 runs (103 to 139 atoms): 1,314 to 2,427 s each on 16 vCPUs (AMD EPYC, Intel Xeon).", "a search for a fragment's poses among spectators with the learned potential PET-MAD (139 atoms): 493 s on 16 vCPUs (AMD EPYC).", "rev-vdW-DF2 search for a saddle and its ends in our DFT code, with the learned potential PET-MAD choosing the steps (139 atoms): 3,673 s on 16 vCPUs (Intel Xeon).", "r²SCAN+rVV10 single point on a slab in our DFT code, with a search for lower electronic states, 2 runs (136 to 139 atoms): 437 to 1,145 s each on 16 vCPUs (AMD EPYC, Intel Xeon).", "optB88-vdW single point on a slab in our DFT code, with a search for lower electronic states, 2 runs (136 to 139 atoms): 120 to 184 s each on 16 vCPUs (AMD EPYC, Intel Xeon).", "RPBE single point on a slab in our DFT code, with a search for lower electronic states, 2 runs (136 to 139 atoms): 109 to 160 s each on 16 vCPUs (AMD EPYC, Intel Xeon).", "rev-vdW-DF2 force constants of an adsorbate by finite differences in our DFT code (139 atoms): 682 s on 16 vCPUs (AMD EPYC)."]}